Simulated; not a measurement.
{"formula": "TlYMgBr6", "space_group": "P-31c", "property": "Bader charges", "method": {"name": "r²SCAN+rVV10, with Bader's analysis of the density", "program": "our DFT code", "known_error": "In our tests on over 100 crystals, our DFT code's and VASP's mean charges of an element differed by 0.01 e in the median, and by about 0.3 e at most, in perchlorates, where our DFT code's match a calculation with all the electrons."}, "notes": ["A Bader charge is not an oxidation state: in a salt it's usually smaller, and in an alloy it also counts how the atoms share the space.", "Our own script averages the atoms' charges, and gives any maximum of the density on a bond between two like atoms of a non-metal or metalloid to those atoms.", "The values leave out spin–orbit coupling.", "The remaining notes are on the crystal's structure and ground state.", "The gap of a halide in r²SCAN+rVV10 is typically 25 to 35% too narrow, by our tests.", "With spin–orbit coupling a gap in r²SCAN+rVV10 is usually too narrow, so it needn't be nearer the real one than the gap without."], "values": {"mean_charges_e": {"Tl": 0.73, "Y": 2.1, "Mg": 1.72, "Br": -0.76}, "mean_basin_volumes_Å3": {"Tl": 32.8, "Y": 14.8, "Mg": 6.0, "Br": 40.6}}, "structure": {"cell": {"a": 7.089, "c": 13.919}, "sites": [["Tl", "2b", 0, 0, 0], ["Y", "2c", "1/3", "2/3", 0.25], ["Mg", "2d", "2/3", "1/3", 0.25], ["Br", "12i", 0.0122, 0.3797, 0.6365]], "relaxed_in": "r²SCAN+rVV10", "starting_structure": "a calculated one from the Alexandria database"}, "ground_state": {"method": "r²SCAN+rVV10", "program": "our DFT code", "energy_above_hull_meV_per_atom": 35, "magnetic_order": "none"}, "notes_on_the_results": {"notes": ["The basins leave out 2% of the cell, where the density is under 0.001 electrons per bohr³."]}, "run_times": {"this_property": ["Our DFT code, r²SCAN+rVV10 single point with Bader charges (18 atoms, 75 k-points): 19 s on 16 vCPUs (Intel Xeon)."]}}